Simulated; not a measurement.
{"formula": "BaAg2(CO3)2", "space_group": "P-3", "property": "spin–orbit splittings at the band edges", "method": {"name": "r²SCAN with spin–orbit coupling", "program": "dft", "known_error": "In our tests on 11 semiconductors with no atom heavier than tellurium, r²SCAN's split-off energies were typically 5% under the measured ones (in Carrier and Wei, arXiv:cond-mat/0403409), while its gaps are usually too narrow, and its spin splittings have had only one test against measurement (Sakano et al., arXiv:1205.3005)."}, "notes": ["The bands, and so the gap, were made self-consistent with spin–orbit coupling, with no atom moved.", "The crystal has an inversion, which with time reversal keeps every level twofold, so no band's spins are split.", "The remaining notes are on the crystal's structure and ground state.", "r²SCAN+rVV10 puts Cu's and Ag's filled d levels too high, so such a compound's gap is typically 0.8 to 1.5 eV too narrow, and can close."], "structure": {"cell": {"a": 5.559, "c": 6.161}, "sites": [["Ag", "2d", "1/3", "2/3", 0.2919], ["Ba", "1a", 0, 0, 0], ["C", "2d", "1/3", "2/3", 0.7444], ["O", "6g", 0.1117, 0.4261, 0.7451]], "relaxed_in": "r²SCAN+rVV10", "starting_structure": "a calculated one from the Alexandria database"}, "values": {"r²SCAN_gap_without_the_coupling_eV": 2.81, "r²SCAN_gap_with_the_coupling_eV": 2.78, "valence_top_at": "H", "conduction_bottom_at": "Γ", "valence_spin_splitting_meV": 0, "valence_spin_splitting_coefficient_α_eV_Å": 0, "conduction_spin_splitting_meV": 0, "conduction_spin_splitting_coefficient_α_eV_Å": 0}, "ground_state": {"method": "r²SCAN+rVV10", "program": "dft", "energy_above_hull_meV_per_atom": 121, "magnetic_order": "none"}, "notes_on_the_results": {"notes": ["Without the coupling, neither edge is a threefold level that lies clear of the other bands, so no split-off energy is given."]}, "run_times": {"this_property": ["r²SCAN single point, 2 runs (11 atoms): 6 s (4×4×4 k-mesh) and 13 s (294 k-points) on 4 vCPUs (AMD EPYC).", "r²SCAN single point with band energies, 2 runs (11 atoms, 4×4×4 k-mesh): 10 s (bands at 25 k-points) and 18 s (bands at 89 k-points) on 4 vCPUs (AMD EPYC).", "r²SCAN+SOC single point with band energies (11 atoms, 4×4×4 k-mesh, with a search for the band edges over many further k-points): 7 s on 16 vCPUs (AMD EPYC).", "Together these used 5.0 vCPU-minutes."]}}